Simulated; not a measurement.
{"reaction": "AlH2(OMe) → AlH + MeOH", "what": "Reductive elimination of H–OMe from dihydrido(methoxo)aluminium, in the gas", "ligands": {"OMe": "methoxo"}, "about": "Each species is calculated as one uncharged molecule in vacuum, in its lowest form found, whatever its form in a real solid, liquid or vapour. Molecules are chosen to fill series, and some have never been made.", "series": ["Reductive elimination of H–OMe from MH2(OMe), in the gas", "Reductive elimination of H–X from AlH2X, in the gas"], "method": {"program": "The DFT code, in Gaussian basis sets, with all electrons and scalar relativity (X2C).", "structures": "Shapes, conformers and spins were searched with the learned potential OrbMol-v2. The lowest few of each spin were then relaxed in PBE0-D3(BJ), which also gave the harmonic vibrations. That used x2c-TZVPPall on C and H, and the energies' basis on other atoms.", "energies": "Single points on those structures, each with a search for lower electronic states, in x2c-TZVPPall (quadruple zeta from K on) with added diffuse functions, and with no counterpoise correction. Open shells are unrestricted, and so is a singlet where that lowers it. Each species has the spin that is lowest in ωB97M-V, which is the main method. ωB97M(2) is a double hybrid.", "CCSD(T)": "On restricted Hartree–Fock orbitals, in x2c-TZVPPall, plus MP2's change on going to x2c-QZVPPall with added diffuse functions. Hf to Hg instead have cc-pwCVTZ-PP and cc-pwCVQZ-PP, with core potentials. The valence is correlated, with any shells just under it, and the rest is frozen. It isn't extrapolated to a complete basis.", "thermal_terms": "An ideal gas at 1 bar, of rigid rotors with PBE0-D3(BJ)'s unscaled harmonic vibrations. The entropy of modes under about 100 cm⁻¹ is damped by Grimme's formula. Only one conformer counts, so entropies and free energies of floppy molecules are rough. All the methods share these terms, and the spin–orbit shift.", "charges_and_bond_orders": "Intrinsic charges and spin populations come from the DFT code's own form of intrinsic atomic orbitals, and bond orders are Wiberg–Mayer indices in similar orbitals.", "spin_orbit_coupling": "Only degenerate radicals' first-order lowering is counted, from their PBE0 orbitals, or for a free atom from the DFT code's built-in PBE atom."}, "check_against_measurements": "This reaction counts as unchecked, as the check had too few cases like it. On 16 measured enthalpies of reductive elimination (of H2, CH4, SiH4 or a halogen, mostly from groups 13 and 14), ωB97M-V is off by a mean of 11 kJ/mol (3.7%), and passes the marks that were set beforehand.", "check_of_the_search": "Of 139 random reactions that were searched again, with 2.5 times the effort and other random starts, 0 of 263 species and 2 of 32 saddles came out over 4 kJ/mol lower. The largest fall in a barrier was 41 kJ/mol (13%). The reaction enthalpies moved by a mean of 0.1 kJ/mol (0.04%). That leaves out 1 whose repeat hadn't ended.", "products_less_reactants": {"enthalpy_at_298_K_kJ_per_mol": {"ωB97M-V": 247.7, "PBE0-D3(BJ)": 249.6, "r²SCAN-D4": 274.3, "ωB97M(2)": 249.7, "CCSD(T)": 250.0}, "agreement": "The 5 values agree on its sign. They span 27 kJ/mol, or 11% of ωB97M-V's.", "its_parts_kJ_per_mol": {"ωB97M-V electronic energy": 244.2, "spin–orbit shift": 0.0, "PBE0-D3(BJ) zero-point energy": 0.0, "heating to 298 K": 3.5}, "PBE0-D3(BJ)_entropy_at_298_K_J_per_mol_K": 131, "ωB97M-V_Gibbs_energy_at_1_bar_kJ_per_mol": {"298 K": 209, "500 K": 182, "700 K": 156}, "D3(BJ)_dispersion's_part_of_PBE0's_value_kJ_per_mol": 3.7}, "barrier": {"path": "One step, in the reactant's spin, in which a hydrogen moves from the centre to the ligand, which leaves. No other mechanism was searched, and one may be faster.", "search": "It's the lowest found in 16 tries with the learned potential OrbMol-v2, refined in PBE0-D3(BJ). It was followed downhill to both sides in PBE0-D3(BJ) too.", "check_against_measurements": "This reaction counts as unchecked, as the check had too few cases like it. A check on 9 measured activation energies (of β-hydride elimination from alkyls of B, Al and Ga, and of the decay of SiH4, Si2H6 and GeH4) missed its marks, as only 5 gave a saddle in PBE0. With ωB97M-V added for such saddles, 9 of the same cases give one, and ωB97M-V is off by a mean of 10 kJ/mol (6.3%), and most on Si2H6, whose saddle lies under its products. Its changes between like molecules are 83% off, and too few are clear for a verdict.", "from_the_separate_reactants_to_the_saddle_without_tunnelling": {"enthalpy_at_298_K_kJ_per_mol": {"ωB97M-V": 295.3, "PBE0-D3(BJ)": 280.2, "r²SCAN-D4": 279.3, "ωB97M(2)": 299.7, "CCSD(T)": 296.1}, "agreement": "The 5 values agree on its sign. They span 20 kJ/mol, or 7% of ωB97M-V's.", "its_parts_kJ_per_mol": {"ωB97M-V electronic energy": 304.3, "spin–orbit shift": 0.0, "PBE0-D3(BJ) zero-point energy": -9.2, "heating to 298 K": 0.2}, "PBE0-D3(BJ)_entropy_at_298_K_J_per_mol_K": 8, "ωB97M-V_Gibbs_energy_at_1_bar_kJ_per_mol": {"298 K": 293, "500 K": 292, "700 K": 291}, "D3(BJ)_dispersion's_part_of_PBE0's_value_kJ_per_mol": -0.3}, "saddle_in_PBE0-D3(BJ)": {"imaginary_wavenumber_cm⁻¹": 1492, "breaking": [{"bond": "Al–H", "length_Å": 1.725, "order": 0.61}, {"bond": "Al–O", "length_Å": 1.837, "order": 0.7}], "forming": [{"bond": "O–H", "length_Å": 1.303, "order": 0.33}], "moving_hydrogen's_intrinsic_charge_e": 0.17, "centre's_intrinsic_charge_e": 0.47, "atoms_Å": "Al 0.000 0.000 0.000; H 0.991 -1.342 0.437; H -0.138 1.474 -0.657; C 2.696 -0.708 -1.248; O 1.387 -0.949 -0.741; H 2.660 0.142 -1.933; H 3.052 -1.591 -1.779; H 3.385 -0.475 -0.434"}}, "rates": {"method": "Transition-state theory for this one path, with no tunnelling or recrossing. It's capped where the step or its reverse would outrun the collisions of hard spheres 5 Å across. It's the forward rate alone, in the high-pressure limit, so a small molecule at a reactor's pressure can be far slower, and a surface far faster. The rates aren't checked against measurements, and an error of 10 kJ/mol changes one 8-fold at 300 °C. The methods share their entropies, whose error can be tenfold too, and isn't in the spread.", "200 °C": {"log10_of_the_rate_per_s": {"ωB97M-V": -19.2, "PBE0-D3(BJ)": -17.6, "r²SCAN-D4": -17.5, "ωB97M(2)": -19.7, "CCSD(T)": -19.3}, "spread_across_methods_in_powers_of_ten": 2.3, "in_ωB97M-V": {"set_by": "the saddle", "ΔH_kJ_per_mol": 295, "log10_of_the_prefactor_of_exp(−ΔH/RT)_per_s": 13.4}}, "300 °C": {"log10_of_the_rate_per_s": {"ωB97M-V": -13.5, "PBE0-D3(BJ)": -12.1, "r²SCAN-D4": -12.0, "ωB97M(2)": -13.9, "CCSD(T)": -13.5}, "spread_across_methods_in_powers_of_ten": 1.9, "in_ωB97M-V": {"set_by": "the saddle", "ΔH_kJ_per_mol": 295, "log10_of_the_prefactor_of_exp(−ΔH/RT)_per_s": 13.4}}, "400 °C": {"log10_of_the_rate_per_s": {"ωB97M-V": -9.4, "PBE0-D3(BJ)": -8.2, "r²SCAN-D4": -8.2, "ωB97M(2)": -9.8, "CCSD(T)": -9.5}, "spread_across_methods_in_powers_of_ten": 1.6, "in_ωB97M-V": {"set_by": "the saddle", "ΔH_kJ_per_mol": 294, "log10_of_the_prefactor_of_exp(−ΔH/RT)_per_s": 13.4}}}, "species": [{"species": "AlH2(OMe)", "name": "dihydrido(methoxo)aluminium", "formula": "CH5AlO", "spin": "singlet", "starts_relaxed": {"by the learned potential": 24, "by DFT, until clearly higher": 3}, "in_PBE0-D3(BJ)": {"bonds_to_the_centre": [{"ligand": "H", "count": 2, "distances_Å": {"Al–H": 1.584}, "bond_order": 0.89, "relaxed_force_constant_N_per_m": 211, "ligand's_intrinsic_charge_e": -0.25}, {"ligand": "OMe", "count": 1, "distances_Å": {"Al–O": 1.687}, "bond_order": 0.83, "relaxed_force_constant_N_per_m": 405, "ligand's_intrinsic_charge_e": -0.49}], "angles_degrees": {"H–Al–H": [125], "H–Al–O": [116, 118]}, "centre's_charge_e": {"intrinsic": 0.98, "Bader": 2.31}, "dipole_moment_D": 0.88, "highest_filled_level_eV": -8.11, "orbital_gap_eV": 7.05, "zero_point_energy_kJ_per_mol": 144.9, "entropy_at_298_K_J_per_mol_K": 295, "strongest_harmonic_infrared_bands_[cm⁻¹,km/mol]": [[611, 230], [785, 263], [1223, 168], [1921, 145], [1957, 182]], "atoms_Å": "Al 0.000 0.000 0.000; H -0.324 -1.495 0.410; H -0.945 1.235 0.250; C 2.540 -0.486 -1.150; O 1.467 0.324 -0.766; H 2.696 -0.415 -2.231; H 2.381 -1.542 -0.898; H 3.458 -0.153 -0.656"}}, {"species": "AlH", "name": "aluminium monohydride", "formula": "HAl", "spin": "singlet", "spins_tried": ["singlet", "triplet"], "starts_relaxed": {"by the learned potential": 14, "by DFT, until clearly higher": 2}, "in_PBE0-D3(BJ)": {"bonds_to_the_centre": [{"ligand": "H", "count": 1, "distances_Å": {"Al–H": 1.665}, "bond_order": 0.94, "relaxed_force_constant_N_per_m": 153, "ligand's_intrinsic_charge_e": -0.26}], "centre's_charge_e": {"intrinsic": 0.26, "Bader": 0.78}, "dipole_moment_D": 0.12, "highest_filled_level_eV": -5.83, "orbital_gap_eV": 4.01, "zero_point_energy_kJ_per_mol": 9.8, "entropy_at_298_K_J_per_mol_K": 188, "strongest_harmonic_infrared_bands_[cm⁻¹,km/mol]": [[1635, 704]], "atoms_Å": "Al 0.000 0.000 0.000; H -1.273 0.524 0.938"}}, {"species": "MeOH", "name": "methanol", "formula": "CH4O", "smiles": "CO", "spin": "singlet"}], "run_times": ["search over shapes, conformers and spins, with the learned potential OrbMol-v2, 3 runs (2 to 8 atoms): 13 to 32 s each on 4 vCPUs (AMD EPYC, Intel Xeon).", "PBE0-D3(BJ) relaxations and vibrations, in the DFT code, 3 runs (2 to 8 atoms): 14 to 72 s each on 4 vCPUs (AMD EPYC).", "single points in four functionals, with PBE0's charges and bond orders, in the DFT code, 4 runs (2 to 8 atoms): 17 to 56 s each on 4 vCPUs (AMD EPYC).", "CCSD(T) in a triple-zeta basis, and MP2 in a quadruple-zeta one, in the DFT code, 2 runs (8 atoms): 11 to 14 s each on 8 vCPUs (AMD EPYC).", "CCSD(T) in a triple-zeta basis, and MP2 in a quadruple-zeta one, in the DFT code, 2 runs (2 to 6 atoms): 5 to 6 s each on 4 vCPUs (AMD EPYC).", "search for the saddle point, with the learned potential OrbMol-v2 (8 atoms): 75 s on 4 vCPUs (AMD EPYC).", "PBE0-D3(BJ) saddle search and vibrations, in the DFT code (8 atoms): 107 s on 4 vCPUs (AMD EPYC)."]}